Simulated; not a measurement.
{"formula": "SrCmVO4", "space_group": "Aem2", "property": "magnetic ground state among collinear orders", "method": {"name": "r²SCAN+U (U = 1 eV on V)", "program": "dft", "known_error": "On oxides and halides with a U in our tests, it told rightly whether a magnet has a net moment or is an antiferromagnet in 158 of 184, missed measured ordered moments by 0.3 μB on average, and gave an order to 10 of 11 that really have none."}, "notes": ["The moments are spins alone, and a site's is that within a sphere whose radius is about 0.4 of its atom's shortest bond.", "The values with spin–orbit coupling rest on a further run, with no atom moved and the spins started along c. All the others leave it out.", "Nearly all the compounds of Cm from which the hull is built are copies of like elements' compounds, so a missing competing phase is likelier than usual.", "The fillings of the 5f orbitals in these states weren't compared, so some of the difference between them may not be a coupling of the spins.", "In our tests on oxides, the gap in r²SCAN with a U missed measured ones by 0.5 eV on average, and was about as often too wide as too narrow."], "caution": "Some of these results are doubtful; see the notes after them.", "values": {"magnetic_order": "ferrimagnetic", "kind_of_order_is_decided_in_this_method": true, "net_moment_μB_per_formula_unit": 5.0, "magnetisation_T": 0.63, "site_moments_μB": {"Cm": 6.3, "V": -1.46}, "with_spin_orbit": {"sizes_of_spin_moments_μB": {"Cm": 6.13, "V": 1.46}, "net_spin_moment_μB_per_formula_unit": 4.83}, "without_it_on_the_same_k_points": {"sizes_of_spin_moments_μB": {"Cm": 6.3, "V": 1.46}, "net_spin_moment_μB_per_formula_unit": 5.0}, "list_of_orders": [{"order": "the ground state's order (spins opposed in all of the Cm–V pairs at 3.21 Å, all at 3.24 Å, all at 3.40 Å, none of the V–V pairs at 3.89 Å and all of the Cm–V pairs at 4.38 Å)", "energy_meV_per_magnetic_atom": -30}, {"order": "spins opposed in all of the Cm–V pairs at 3.21 Å, all at 3.24 Å, all at 3.40 Å, none of the V–V pairs at 3.89 Å and none of the Cm–V pairs at 4.38 Å", "energy_meV_per_magnetic_atom": -27}, {"order": "spins opposed in none of the Cm–V pairs at 3.21 Å, all at 3.24 Å, all at 3.40 Å, half of the V–V pairs at 3.89 Å and all of the Cm–V pairs at 4.38 Å", "energy_meV_per_magnetic_atom": -24}, {"order": "parallel spins", "energy_meV_per_magnetic_atom": 0}]}, "structure": {"cell": {"a": 5.581, "b": 5.412, "c": 12.285}, "sites": [["Sr", "4c", 0.24, 0.25, 0], ["Cm", "4c", 0.2714, 0.25, 0.286], ["V", "4c", 0.2506, 0.25, 0.643], ["O", "4a", 0, 0, 0.1667], ["O", "4b", 0.5, 0, 0.1356], ["O", "4c", 0.2154, 0.25, 0.4695], ["O", "4c", 0.3121, 0.25, 0.8091]], "relaxed_in": "r²SCAN+U (U = 1 eV on V)", "starting_structure": "a guess, made by putting other elements into another crystal's structure, with its cell estimated from like compounds, by learned potentials and a fit to DFT's volumes"}, "ground_state": {"method": "r²SCAN+U", "program": "dft", "energy_above_hull_meV_per_atom": 0}, "notes_on_the_results": {"notes": ["By their coarse meshes of k-points, the list's energies can be several meV off.", "Spins are opposed in all of the Cm–V pairs at 3.19 Å and in all at 3.23 Å. The pairs that O bridges at over 140° are V–O–V at 3.89 Å (163 to 175°), all parallel; Cm–O–V at 4.39 Å (167°), all opposed; and Cm–O–Cm at 5.41 Å (165°), all parallel.", "This is the lowest state found from 18 collinear starts. The list's distances and energies, per Cm or V atom, are from rougher runs with fewer k-points, on the structure relaxed from parallel spins. With the two compared states relaxed and with the full k-points, this state lies 32 meV per Cm or V atom below parallel spins. The list leaves out further states, from −24 up.", "The electrons with a U may settle in several states, and this is the lowest that a search found in this cell."]}}